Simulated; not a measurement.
{"material": "amorphous Fe₇₁B₁₉P₁₀", "nominal_atomic_percent": {"B": 19.0, "Fe": 71.0, "P": 10.0}, "how_its_cells_were_made": "The learned potential PET-OMat-S 1.0 cooled 4 melts of about 100 atoms (starting temperature 2400 to 2500 K) at 65 to 70 K/ps, with its pressure corrected to DFT's, to 45% of their starting temperature, and then to 300 K in a few ps. VASP, in r²SCAN at one k-point, with collinear spin from a ferromagnetic start, then relaxed each glass's atoms and volume at 0 K. So fast a quench leaves more disorder than a real glass has, and the composition may really crystallise or unmix.", "cell": "Number 2 of 4. One cell's values scatter about the glass's.", "atoms_in_the_cell": {"B": 20, "Fe": 73, "P": 10}, "structure": {"method": "A learned potential's quench, relaxed in r²SCAN by VASP.", "cubic_cell_side_angstrom": 10.279, "positions_angstrom": {"B": [[9.87, 4.0, 6.39], [5.95, 0.84, 1.83], [8.06, 9.26, 6.68], [0.84, 2.02, 3.98], [3.82, 7.54, 3.58], [10.12, 8.13, 9.7], [9.76, 8.5, 4.02], [9.0, 8.35, 0.81], [0.94, 0.41, 6.86], [6.84, 9.9, 2.92], [2.71, 7.42, 8.3], [7.03, 1.88, 4.79], [0.95, 9.16, 3.04], [4.06, 1.46, 8.72], [8.63, 6.77, 1.63], [3.22, 9.94, 1.21], [2.67, 2.64, 8.96], [1.74, 7.61, 6.73], [5.18, 4.8, 9.18], [4.32, 7.21, 1.86]], "Fe": [[0.65, 6.66, 8.21], [4.05, 3.75, 7.8], [1.2, 9.17, 8.37], [4.97, 0.36, 0.02], [5.02, 5.74, 3.15], [4.35, 3.45, 3.88], [9.18, 6.29, 10.11], [2.35, 9.51, 6.17], [2.56, 8.29, 2.1], [4.57, 0.04, 6.02], [7.65, 1.54, 2.78], [6.95, 3.79, 4.02], [4.0, 9.49, 8.2], [5.23, 2.57, 5.94], [9.08, 6.17, 3.69], [0.64, 1.66, 8.58], [3.89, 7.69, 5.84], [3.68, 8.07, 10.23], [3.28, 9.62, 3.93], [7.24, 5.41, 1.94], [2.52, 0.78, 9.93], [3.88, 1.53, 2.04], [5.44, 0.98, 3.91], [1.63, 7.67, 4.5], [1.0, 9.34, 0.73], [2.97, 5.28, 9.4], [7.23, 9.68, 0.83], [6.1, 8.46, 6.98], [10.0, 2.4, 2.32], [0.21, 7.44, 2.2], [9.97, 3.91, 4.35], [8.07, 7.58, 5.47], [10.15, 8.61, 6.25], [2.72, 5.76, 6.84], [9.33, 10.08, 2.34], [9.26, 0.53, 7.07], [8.69, 7.92, 8.18], [0.59, 0.04, 4.68], [4.72, 6.6, 8.13], [4.96, 9.22, 2.18], [6.84, 0.63, 6.35], [0.74, 2.3, 6.02], [5.85, 3.12, 1.91], [4.93, 5.5, 0.73], [7.91, 8.14, 2.87], [8.16, 5.11, 5.75], [6.0, 1.97, 8.29], [9.49, 3.17, 10.09], [1.91, 3.54, 3.09], [1.8, 3.13, 0.54], [2.86, 1.59, 4.6], [6.46, 4.3, 7.68], [9.1, 1.74, 4.66], [5.76, 8.66, 4.48], [6.31, 7.45, 1.13], [9.31, 10.08, 9.71], [4.52, 2.99, 10.09], [1.31, 3.92, 7.75], [9.0, 4.75, 8.13], [0.19, 6.05, 5.96], [7.22, 1.72, 0.23], [1.66, 0.77, 2.43], [7.22, 10.1, 8.55], [6.86, 6.37, 9.38], [8.14, 9.88, 4.65], [2.75, 1.5, 7.19], [7.95, 2.89, 6.39], [5.17, 5.2, 5.76], [2.61, 5.91, 1.96], [10.12, 4.93, 1.75], [3.07, 5.58, 4.49], [1.5, 7.03, 0.09], [7.07, 4.07, 9.98]], "P": [[7.05, 6.39, 7.17], [2.98, 3.62, 5.8], [5.84, 8.54, 9.42], [8.17, 3.45, 1.68], [3.68, 3.9, 1.73], [0.64, 4.88, 9.76], [8.37, 2.07, 8.48], [6.87, 6.24, 4.11], [0.99, 5.63, 3.63], [0.39, 1.25, 0.56]]}}, "density": {"method": "The volume that VASP's r²SCAN gave after the learned potential's quench.", "known_error": "Against 31 measured amorphous metals it was 3% high on average, and its root-mean-square error in a change was 9%.", "g_per_cm3": 7.04}}